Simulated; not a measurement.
{"formula": "Zn4Si2O7(OH)2·H2O", "space_group": "Imm2", "property": "Seebeck coefficient against doping and temperature", "of": {"carriers": "holes"}, "method": {"name": "Boltzmann equation at a constant relaxation time, on HSE06's bands with spin–orbit coupling, as our own script fitted them to its levels and r²SCAN's", "program": "The DFT code and BoltzTraP2 26.3.1", "known_error": "In our only tests with gaps over 1 eV in r²SCAN, on three oxides and TiCoSb, whose gaps reach 2.2 eV, it fell short of all 14 measured coefficients, typically by a third."}, "notes": ["BoltzTraP2 interpolated the bands from 185 k-points that symmetry leaves distinct, and misses further points near the edges by about 1 meV.", "Each mass is that of one parabolic band with as many holes and the same conductivity or Seebeck coefficient.", "The values without an axis are for grains of all orientations side by side.", "While one sign of carrier conducts, the coefficient depends on how the relaxation time changes with energy, and not on its length. The second set of values has scattering in proportion to the density of states, which in doped crystals missed measurements by more, nearly always falling short, and sometimes had the wrong sign.", "Doping only moves the Fermi level in the static crystal's bands, which is crude at 10²¹ per cm³. Phonon drag and polarons are left out, and whether the crystal can be so doped or so heated isn't calculated.", "The remaining notes are on the crystal's structure and ground state.", "The gap in r²SCAN is typically 20 to 30% too narrow, by our tests."], "caution": "Some of these results are doubtful; see the notes after them.", "values": {"net_doping_per_cm3": [1e+18, 1e+19, 1e+20, 1e+21], "seebeck_coefficient_microvolt_per_K": {"300 K": [758, 560, 363, 171], "600 K": [814, 616, 417, 218], "900 K": [842, 644, 445, 246]}, "seebeck_coefficient_with_scattering_by_density_of_states_microvolt_per_K": {"300 K": [706, 508, 314, 142], "600 K": [790, 592, 394, 200], "900 K": [826, 628, 429, 231]}, "seebeck_coefficient_by_axis_microvolt_per_K": {"a": {"300 K": [721, 523, 326, 140], "600 K": [804, 606, 408, 215], "900 K": [848, 649, 451, 255]}, "b": {"300 K": [807, 609, 409, 200], "600 K": [824, 626, 427, 223], "900 K": [840, 641, 442, 241]}, "c": {"300 K": [724, 525, 328, 140], "600 K": [801, 603, 405, 211], "900 K": [843, 644, 446, 250]}}, "conductivity_over_relaxation_time_1e18_per_ohm_m_s": {"300 K": [0.0061, 0.061, 0.6, 5.5], "600 K": [0.0045, 0.045, 0.45, 4.2], "900 K": [0.0035, 0.035, 0.35, 3.3]}, "conductivity_over_relaxation_time_by_axis_1e18_per_ohm_m_s": {"a": {"300 K": [0.0049, 0.049, 0.47, 3.7], "600 K": [0.003, 0.03, 0.29, 2.7], "900 K": [0.0023, 0.023, 0.23, 2.2]}, "b": {"300 K": [0.0078, 0.078, 0.79, 8.6], "600 K": [0.0072, 0.072, 0.72, 7.0], "900 K": [0.0056, 0.056, 0.56, 5.4]}, "c": {"300 K": [0.0055, 0.055, 0.54, 4.3], "600 K": [0.0033, 0.033, 0.33, 3.0], "900 K": [0.0025, 0.025, 0.25, 2.4]}}, "fermi_level_below_the_valence_band_top_eV": {"300 K": [-0.17, -0.11, -0.05, 0.02], "600 K": [-0.39, -0.27, -0.15, -0.02], "900 K": [-0.63, -0.45, -0.27, -0.09]}, "conductivity_mass_in_electron_masses": {"300 K": [4.6, 4.7, 4.7, 5.1], "600 K": [6.3, 6.3, 6.3, 6.7], "900 K": [8.1, 8.1, 8.1, 8.5]}, "seebeck_mass_in_electron_masses": {"300 K": [7.8, 7.8, 7.8, 7.4], "600 K": [6.0, 6.0, 6.0, 5.6], "900 K": [5.0, 5.0, 4.9, 4.7]}, "highest_power_factor_over_relaxation_time_1e10_W_per_m_K2_s": {"300 K": 16, "600 K": 20, "900 K": 20}, "doping_at_that_power_factor_per_cm3": {"300 K": 9e+20, "600 K": 1e+21, "900 K": 1e+21}, "seebeck_coefficient_at_that_power_factor_microvolt_per_K": {"300 K": 177, "600 K": 218, "900 K": 246}, "gap_of_these_bands_eV": 5.23}, "structure": {"cell": {"a": 8.423, "b": 10.719, "c": 5.089}, "sites": [["Zn", "8e", 0.2029, 0.1623, 0], ["H", "4c", 0.3778, 0, 0.1736], ["H", "4c", 0.411, 0, 0.6481], ["Si", "4d", 0, 0.1465, 0.507], ["O", "2a", 0, 0, 0.5937], ["O", "2b", 0, 0.5, 0.0269], ["O", "4c", 0.3042, 0, 0.0276], ["O", "4d", 0, 0.165, 0.191], ["O", "8e", 0.1599, 0.2061, 0.6343]], "relaxed_in": "r²SCAN", "starting_structure": "a measured one from the Crystallography Open Database"}, "ground_state": {"method": "r²SCAN", "program": "dft", "energy_above_hull_meV_per_atom": 14, "magnetic_order": "none"}, "notes_on_the_results": {"notes": ["The bands are r²SCAN's, corrected by a fit to HSE06's own levels at 40 k-points. Near the edges the fit misses a point that is left out of it by about 5 meV, on average.", "The bands have a gap of 5.23 eV, against a gap of 3.84 eV in r²SCAN with spin–orbit coupling.", "Within 0.3 eV of their top, the valence bands have maxima at a point near k = (0, 0.01, 0.61) (2 valleys), at the zone-boundary point k = (0, 0.5, 0.5) (2 valleys, 0.11 eV lower), at the zone-boundary point k = (0.5, 0.5, 0.5) (2 valleys, in one spin–orbit branch, 0.23 eV lower), at Γ (one valley, 0.25 eV lower) and further off at other points. Here k is in the reciprocal axes of the conventional cell. Valleys with a barrier of under 15 meV between them count as one. Where the coupling parts the spins, a valley that is named for a point may lie beside it.", "The highest power factor is sought among the dopings of 10¹⁷ to 10²¹ per cm³ that give the coefficient the carriers' own sign, and leave the Fermi level within 0.5 eV of the gap. At 600 and 900 K it is still rising at one of those limits."]}, "run_times": {"this_property": ["r²SCAN+SOC single point with band energies, 5 runs (20 atoms, 45 k-points): from 17 s (bands at 10 k-points) to 74 s (bands at 112 k-points) on 16 vCPUs (Intel Xeon), summing to 3.3 min.", "Gaussian-process model of a hybrid's correction to the bands, 3 runs: 1 to 2 s each on 4 vCPUs (AMD EPYC), summing to 5 s.", "HSE06+SOC single point with band energies, 2 runs (20 atoms, 24 k-points, light settings): 2.4 min (bands at 12 k-points) and 5.5 min (bands at 18 k-points) on 16 vCPUs.", "BoltzTraP2, band interpolation and Boltzmann transport (20 atoms, 26 bands, 185 irreducible k-points): 8 s on 4 vCPUs (AMD EPYC).", "BoltzTraP2, band interpolation and search for valleys (20 atoms, 26 bands, 185 irreducible k-points): 4 s on 4 vCPUs (AMD EPYC).", "Together these used 3.0 vCPU-hours."]}}